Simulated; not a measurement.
{"reaction": "NbPhCl4 → NbCl4 + Ph", "what": "Loss of Ph from tetrachloro(phenyl)niobium as a radical, in the gas", "ligands": {"Ph": "phenyl"}, "about": "Each species is calculated as one uncharged molecule in vacuum, in its lowest form found, whatever its form in a real solid, liquid or vapour. Molecules are chosen to fill series, and some have never been made.", "series": ["Loss of X from NbCl4X as a radical, in the gas"], "method": {"program": "The DFT code, in Gaussian basis sets, with all electrons and scalar relativity (X2C).", "structures": "Shapes, conformers and spins were searched with the learned potential OrbMol-v2. The lowest few of each spin were then relaxed in PBE0-D3(BJ), which also gave the harmonic vibrations. That used x2c-TZVPPall on C and H, and the energies' basis on other atoms.", "energies": "Single points on those structures, each with a search for lower electronic states, in x2c-TZVPPall (quadruple zeta from K on) with added diffuse functions, and with no counterpoise correction. Open shells are unrestricted, and so is a singlet where that lowers it. Each species has the spin that is lowest in ωB97M-V, which is the main method. ωB97M(2) is a double hybrid. Its second-order term can fail badly for a partly filled d shell, above all in the first row.", "CCSD(T)": "On restricted Hartree–Fock orbitals, in x2c-TZVPPall, plus MP2's change on going to x2c-QZVPPall with added diffuse functions. Hf to Hg instead have cc-pwCVTZ-PP and cc-pwCVQZ-PP, with core potentials. The valence is correlated, with any shells just under it, and the rest is frozen. It isn't extrapolated to a complete basis.", "thermal_terms": "An ideal gas at 1 bar, of rigid rotors with PBE0-D3(BJ)'s unscaled harmonic vibrations. The entropy of modes under about 100 cm⁻¹ is damped by Grimme's formula. Only one conformer counts, so entropies and free energies of floppy molecules are rough. All the methods share these terms, and the spin–orbit shift.", "charges_and_bond_orders": "Intrinsic charges and spin populations come from the DFT code's own form of intrinsic atomic orbitals, and bond orders are Wiberg–Mayer indices in similar orbitals.", "spin_orbit_coupling": "Its shift is that of self-consistent two-component PBE0, in a triple-zeta basis with spin–orbit core potentials on heavy atoms. A light degenerate radical has its first-order lowering instead, and a free F, Cl or Br atom has its hydride's shift plus that lowering (an atom's from the DFT code's built-in PBE atom)."}, "check_against_measurements": "This reaction counts as unchecked, as the check had too few cases like it. On 30 measured transition metals' bond enthalpies (nearly all to F, Cl or methyl, and none of them to Zr or Hf), ωB97M-V is off by a mean of 18 kJ/mol (4.8%), and passes the marks that were set beforehand.", "check_of_the_search": "Of 139 random reactions that were searched again, with 2.5 times the effort and other random starts, 0 of 263 species and 2 of 32 saddles came out over 4 kJ/mol lower. The largest fall in a barrier was 41 kJ/mol (13%). The reaction enthalpies moved by a mean of 0.1 kJ/mol (0.04%). That leaves out 1 whose repeat hadn't ended.", "products_less_reactants": {"enthalpy_at_298_K_kJ_per_mol": {"ωB97M-V": 194.1, "PBE0-D3(BJ)": 200.4, "r²SCAN-D4": 201.5, "ωB97M(2)": 213.7, "CCSD(T)": 211.6}, "agreement": "The 5 values agree on its sign. They span 20 kJ/mol, or 10% of ωB97M-V's.", "its_parts_kJ_per_mol": {"ωB97M-V electronic energy": 202.0, "spin–orbit shift": -0.2, "PBE0-D3(BJ) zero-point energy": -7.4, "heating to 298 K": -0.4}, "PBE0-D3(BJ)_entropy_at_298_K_J_per_mol_K": 182, "ωB97M-V_Gibbs_energy_at_1_bar_kJ_per_mol": {"298 K": 140, "500 K": 102, "700 K": 64}, "D3(BJ)_dispersion's_part_of_PBE0's_value_kJ_per_mol": 23.3}, "the_broken_bond_in_PBE0-D3(BJ)": {"ligand": "Ph", "distances_Å": {"Nb–C": 2.11}, "bond_order": 0.91, "relaxed_force_constant_N_per_m": 188, "ligand's_intrinsic_charge_e": -0.14, "ligand's_Bader_charge_e": -0.27, "electronic_energy_to_part_the_unrelaxed_fragments_kJ_per_mol": 297, "their_relaxation_afterwards_kJ_per_mol": {"the rest": -80, "the ligand": -8}}, "ceilings_on_the_rate": {"method": "A rough ceiling, as no path was searched: the equilibrium constant, times the rate at which the two products would rejoin if every collision of hard spheres 5 Å across did so, and at most kT/h. A barrier to rejoining, a change of spin or the need to line up makes the real rate lower, perhaps by powers of ten. It's the forward rate alone, in the high-pressure limit, so a small molecule at a reactor's pressure can be far slower, and a surface far faster. The rates aren't checked against measurements, and an error of 10 kJ/mol changes one 8-fold at 300 °C. The methods share their entropies, whose error can be tenfold too, and isn't in the spread.", "200 °C": {"log10_of_the_rate_per_s": {"ωB97M-V": -2.1, "PBE0-D3(BJ)": -2.8, "r²SCAN-D4": -2.9, "ωB97M(2)": -4.2, "CCSD(T)": -4.0}, "spread_across_methods_in_powers_of_ten": 2.2, "in_ωB97M-V": {"set_by": "the products' parting", "ΔH_kJ_per_mol": 192, "log10_of_the_prefactor_of_exp(−ΔH/RT)_per_s": 19.1}}, "300 °C": {"log10_of_the_rate_per_s": {"ωB97M-V": 1.6, "PBE0-D3(BJ)": 1.1, "r²SCAN-D4": 1.0, "ωB97M(2)": -0.1, "CCSD(T)": 0.1}, "spread_across_methods_in_powers_of_ten": 1.8, "in_ωB97M-V": {"set_by": "the products' parting", "ΔH_kJ_per_mol": 190, "log10_of_the_prefactor_of_exp(−ΔH/RT)_per_s": 19.0}}, "400 °C": {"log10_of_the_rate_per_s": {"ωB97M-V": 4.3, "PBE0-D3(BJ)": 3.8, "r²SCAN-D4": 3.7, "ωB97M(2)": 2.7, "CCSD(T)": 2.9}, "spread_across_methods_in_powers_of_ten": 1.5, "in_ωB97M-V": {"set_by": "the products' parting", "ΔH_kJ_per_mol": 189, "log10_of_the_prefactor_of_exp(−ΔH/RT)_per_s": 18.9}}}, "species": [{"species": "NbPhCl4", "name": "tetrachloro(phenyl)niobium", "formula": "C6H5Cl4Nb", "spin": "singlet", "starts_relaxed": {"by the learned potential": 24, "by DFT, until clearly higher": 1}, "in_PBE0-D3(BJ)": {"bonds_to_the_centre": [{"ligand": "Ph", "count": 1, "distances_Å": {"Nb–C": 2.11}, "bond_order": 0.91, "relaxed_force_constant_N_per_m": 188, "ligand's_intrinsic_charge_e": -0.14}, {"ligand": "Cl", "count": 2, "distances_Å": {"Nb–Cl": 2.314}, "bond_order": 0.93, "relaxed_force_constant_N_per_m": 211, "ligand's_intrinsic_charge_e": -0.32}, {"ligand": "Cl", "count": 2, "distances_Å": {"Nb–Cl": 2.272}, "bond_order": 1.04, "relaxed_force_constant_N_per_m": 239, "ligand's_intrinsic_charge_e": -0.26}], "angles_degrees": {"C–Nb–Cl": [85, 119], "Cl–Nb–Cl": [92, 122, 170]}, "centre's_charge_e": {"intrinsic": 1.3, "Bader": 2.35}, "dipole_moment_D": 2.65, "highest_filled_level_eV": -7.69, "orbital_gap_eV": 3.93, "zero_point_energy_kJ_per_mol": 250.9, "entropy_at_298_K_J_per_mol_K": 484, "strongest_harmonic_infrared_bands_[cm⁻¹,km/mol]": [[401, 298], [440, 105], [705, 40], [751, 30], [1093, 44]], "atoms_Å": "Nb 0.000 0.000 0.000; C -0.779 0.742 -2.860; C -0.602 1.261 -4.133; C 0.628 1.786 -4.505; C 1.680 1.804 -3.601; C 1.503 1.310 -2.318; C 0.273 0.771 -1.945; H -1.735 0.307 -2.592; H -1.423 1.242 -4.839; H 0.766 2.182 -5.504; H 2.640 2.215 -3.891; H 2.325 1.359 -1.612; Cl -0.094 -2.064 -1.042; Cl 1.829 -0.588 1.212; Cl -2.114 -0.209 0.804; Cl 0.147 2.208 0.677"}}, {"species": "NbCl4", "name": "niobium tetrachloride", "formula": "Cl4Nb", "spin": "doublet", "⟨S²⟩_in_ωB97M-V": 0.753, "starts_relaxed": {"by the learned potential": 16, "by DFT, until clearly higher": 5}, "in_PBE0-D3(BJ)": {"bonds_to_the_centre": [{"ligand": "Cl", "count": 4, "distances_Å": {"Nb–Cl": 2.266}, "bond_order": 1.05, "relaxed_force_constant_N_per_m": 267, "ligand's_intrinsic_charge_e": -0.29}], "angles_degrees": {"Cl–Nb–Cl": [106, 118]}, "centre's_charge_e": {"intrinsic": 1.18, "Bader": 2.12}, "centre's_intrinsic_spin_population": 0.91, "dipole_moment_D": 0.0, "highest_filled_level_eV": -6.36, "orbital_gap_eV": 2.58, "zero_point_energy_kJ_per_mol": 13.0, "entropy_at_298_K_J_per_mol_K": 378, "strongest_harmonic_infrared_bands_[cm⁻¹,km/mol]": [[109, 4], [415, 103], [442, 233]], "atoms_Å": "Nb 0.000 0.000 0.000; Cl 0.593 -2.025 -0.827; Cl -2.192 0.345 0.462; Cl 0.523 1.496 -1.620; Cl 1.076 0.185 1.986"}}, {"species": "Ph", "name": "phenyl radical", "formula": "C6H5", "smiles": "[c]1ccccc1", "spin": "doublet", "⟨S²⟩_in_ωB97M-V": 0.759}], "run_times": ["search over shapes, conformers and spins, with the learned potential OrbMol-v2, 3 runs (5 to 16 atoms): 17 to 63 s each on 4 vCPUs (AMD EPYC).", "PBE0-D3(BJ) relaxations and vibrations, in the DFT code (16 atoms): 374 s on 8 vCPUs (AMD EPYC).", "single points in four functionals, with PBE0's charges and bond orders, in the DFT code (16 atoms): 246 s on 8 vCPUs (AMD EPYC).", "PBE0-D3(BJ) relaxations and vibrations, in the DFT code, 2 runs (5 to 11 atoms): 28 to 1,064 s each on 4 vCPUs (AMD EPYC).", "single points in four functionals, with PBE0's charges and bond orders, in the DFT code, 2 runs (5 to 11 atoms): 41 to 100 s each on 4 vCPUs (AMD EPYC).", "PBE0 single points without and with spin–orbit coupling, in the DFT code (16 atoms): 46 s on 8 vCPUs (AMD EPYC).", "CCSD(T) in a triple-zeta basis, and MP2 in a quadruple-zeta one, in the DFT code (16 atoms): 595 s on 32 vCPUs (AMD EPYC).", "PBE0 single points without and with spin–orbit coupling, in the DFT code, 2 runs (5 to 11 atoms): 17 to 57 s each on 4 vCPUs (AMD EPYC).", "CCSD(T) in a triple-zeta basis, and MP2 in a quadruple-zeta one, in the DFT code (5 atoms): 465 s on 8 vCPUs (AMD EPYC).", "CCSD(T) in a triple-zeta basis, and MP2 in a quadruple-zeta one, in the DFT code (11 atoms): 76 s on 16 vCPUs (AMD EPYC).", "PBE0-D3(BJ) single points of the two unrelaxed fragments, in the DFT code (5 atoms): 13 s on 8 vCPUs (AMD EPYC)."]}